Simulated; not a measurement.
{"formula": "Ca5Si2O8(CO3)", "space_group": "P2_1/c", "property": "point defect", "of": {"defect": "interstitial H"}, "method": {"name": "DD-RSH-CAM supercell at one k-point, with the atoms held where r²SCAN left them after a search in PBEsol, and corrected for its size", "program": "VASP 6.6.1, with our DFT code for the band gap and the permittivities, and pydefect 0.10.1 for the correction", "known_error": "Hydrogen's levels were 0.13 eV from measured ones on average in eight semiconductors, though in wide gaps it came out deep where a shallow state is also seen."}, "notes": ["Charges from +1 to −1 were calculated, in a supercell of 152 atoms whose images lie 12.4 Å apart. There, at one mean-value k-point, away from Γ, VASP relaxed eleven defect structures with PBEsol, and then, with r²SCAN, the best at each charge that the defect held. A relaxation stops, often at its first step in the second functional, once it is predicted to gain under 4 meV more in the first or 8 meV in the second, and that gain is counted. One that runs out of steps may have up to 50 meV left. The size correction (after Kumagai and Oba) uses a static permittivity of 8.6 to 11.8 by axis.", "VASP then ran DD-RSH-CAM on four of the defect's structures and on the perfect cell, with the atoms held. Those are the states that were stable in r²SCAN or might become so, and the hybrid hasn't tested any other charge. The valence-band top is the perfect cell's highest level, moved by r²SCAN's step from its k-point to the true top, and the gap of 8.5 eV is DD-RSH-CAM's by our DFT code. DD-RSH-CAM's share of exact exchange falls from 100% at short range to 35% at long range, which is the inverse of the crystal's electronic permittivity, and is half way between at 0.3 Å.", "Only its likeliest places were calculated, so a lower one may have been missed. Only the nearest neighbours are listed, so longer bonds may be left out.", "In our tests on nine oxides of Zn, Cd or main-group metals, DD-RSH-CAM's gap was always wider than the measured one, by 0.7 eV on average. So this gap may be too wide, and levels may lie nearer one edge or both than is given.", "The remaining notes are on the crystal's structure and ground state.", "The gap in r²SCAN is typically 20 to 30% too narrow, by our tests."], "structure": {"cell": {"a": 14.145, "b": 6.687, "c": 10.456, "beta": 101.35}, "sites": [["Ca", "4e", 0.0445, 0.0608, 0.2602], ["Ca", "4e", 0.111, 0.7418, 0.0323], ["Ca", "4e", 0.3262, 0.0082, 0.1333], ["Ca", "4e", 0.3308, 0.0086, 0.5458], ["Ca", "4e", 0.4264, 0.6599, 0.3595], ["Si", "4e", 0.1044, 0.2497, 0.0266], ["Si", "4e", 0.4434, 0.223, 0.3666], ["C", "4e", 0.2196, 0.6994, 0.3114], ["O", "4e", 0.0305, 0.1617, 0.8991], ["O", "4e", 0.0337, 0.1523, 0.6162], ["O", "4e", 0.1288, 0.7181, 0.2924], ["O", "4e", 0.1653, 0.0686, 0.1095], ["O", "4e", 0.17, 0.0766, 0.4769], ["O", "4e", 0.2638, 0.6974, 0.2141], ["O", "4e", 0.2703, 0.688, 0.4289], ["O", "4e", 0.3887, 0.1667, 0.7349], ["O", "4e", 0.4031, 0.505, 0.8607], ["O", "4e", 0.418, 0.1641, 0.9948], ["O", "4e", 0.4406, 0.7415, 0.1265]], "relaxed_in": "r²SCAN", "starting_structure": "a measured one from the Crystallography Open Database"}, "values": {"host_band_gap_eV": 8.55, "stable_charges": [1, -1], "transition_levels": [{"charges": "+1/-1", "above_valence_band_eV": 5.72, "below_conduction_band_eV": 2.83}]}, "ground_state": {"method": "r²SCAN", "program": "our DFT code", "energy_above_hull_meV_per_atom": 0, "magnetic_order": "none"}, "notes_on_the_results": {"notes": ["As the Fermi level rises through the gap, the defect's charge goes from +1 to −1. (+1/−1) lies 5.72 eV above the valence-band top and 2.83 eV below the conduction-band bottom. It takes more than one electron at once (negative U), and there the charge 0 lies 1.08 eV higher.", "Counting from the valence-band top, the study from r²SCAN's energies, in HSE06's gap of 6.4 eV, has (+1/−1) at 4.06 eV. That puts (+1/−1) 2.34 eV below HSE06's conduction-band bottom.", "At a charge of +1, it has 1 O at 0.99 Å. At a charge of −1, it has 3 Ca at 2.24 to 2.46 Å, 3 O at 2.50 to 2.58 Å and 1 C at 2.62 Å."]}, "run_times": {"this_property": ["Our DFT code, r²SCAN DFPT permittivity and Born charges with their ground state (76 atoms, 12 k-points, further k-points of its own for the field's response): 2.7 min on 16 vCPUs (Intel Xeon).", "Our DFT code, RPA@r²SCAN dielectric matrix at one q-point with its ground state (76 atoms, 2 k-points, 4,045 empty bands, 100 eV screening cutoff): 6.7 min on 16 vCPUs (AMD EPYC).", "Our DFT code, DD-RSH-CAM single point (76 atoms, 9 k-points): 8.8 min on 32 vCPUs (Intel Xeon).", "Our DFT code, DD-RSH-CAM's screened stand-in single point with band energies (76 atoms, 9 k-points, bands at 1 k-point): 7.0 min on 32 vCPUs (Intel Xeon).", "Our DFT code, r²SCAN single point (76 atoms, 12 k-points): 11 s on 16 vCPUs (AMD EPYC).", "Our DFT code, HSE06 single point with band energies (76 atoms, 9 k-points, bands at 1 k-point): 6.3 min on 32 vCPUs (AMD EPYC).", "Our DFT code, r²SCAN single point with band energies (76 atoms, 30 k-points, bands at 4 k-points): 28 s on 16 vCPUs (AMD EPYC).", "Our DFT code, r²SCAN DFPT Γ-point phonons, permittivity and Born charges with their ground state (76 atoms, 12 k-points, further k-points of its own for the field's response): 6.1 min on 16 vCPUs (AMD EPYC).", "pydefect, finite-size charge corrections, 21 runs: 2 to 5 s each on 4 vCPUs (AMD EPYC), summing to 60 s.", "Its runs, timed or not, include those on the perfect crystal, and the semilocal search for the defect's structures."]}}